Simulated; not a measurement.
{"formula": "BaScPd2", "space_group": "P4/mmm", "property": "electric field gradients and quadrupole couplings", "method": {"name": "r²SCAN", "program": "our DFT code", "known_error": "In our tests on 74 crystals, 83 quadrupole couplings of various elements lay typically 10% from the measured ones, and within 25% four times in five, though small ones can be far off."}, "notes": ["The gradients are for atoms at rest. Vzz is the tensor's principal value of largest size. A coupling is the size of eQVzz/h, for the isotope's tabulated quadrupole moment Q (Stone, IAEA, INDC(NDS)-0833, 2021).", "The gradient at Pd is what is left of large parts that cancel. In our repeats of gradients over 0.3 × 10²¹ V/m² that passed our other checks, our DFT code's and VASP's sizes differed by over a quarter at 3 of 36 sites of Pd and 12 of 55 of Pt."], "caution": "Some of these results are doubtful; see the notes after them.", "structure": {"cell": {"a": 3.468, "c": 7.522}, "sites": [["Ba", "1a", 0, 0, 0], ["Sc", "1b", 0, 0, 0.5], ["Pd", "2h", 0.5, 0.5, 0.3112]], "relaxed_in": "r²SCAN", "starting_structure": "a calculated one from the Alexandria database"}, "values": {"sites": {"Ba": {"Vzz_1e21_V_per_m2": -17.6, "asymmetry": 0.0, "isotope": "137Ba", "quadrupole_coupling_size_MHz": 101, "highest_NQR_line_MHz": 50.3}, "Sc": {"Vzz_1e21_V_per_m2": 2.58, "asymmetry": 0.0, "Vzz_axis": "along c", "isotope": "45Sc", "quadrupole_coupling_size_MHz": 13.7, "highest_NQR_line_MHz": 2.94}, "Pd": {"Vzz_1e21_V_per_m2": -1.16, "asymmetry": 0.0, "isotope": "105Pd", "quadrupole_coupling_size_MHz": 18.6, "highest_NQR_line_MHz": 5.58}}}, "ground_state": {"method": "r²SCAN", "program": "our DFT code", "energy_above_hull_meV_per_atom": 80, "magnetic_order": "none"}, "notes_on_the_results": {"notes": ["At Ba and Pd, a coarser mesh of k-points may change the gradient by up to a quarter, or by 0.04 × 10²¹ V/m² where it is small."]}, "run_times": {"this_property": ["Our DFT code, r²SCAN single point with electric field gradients (4 atoms, 11,264 k-points): 19 s on 16 vCPUs (AMD EPYC).", "Our DFT code, r²SCAN single point with electric field gradients (4 atoms, 4,536 k-points): 28 s on 4 vCPUs (AMD EPYC).", "Together these used 6.9 vCPU-minutes."]}}